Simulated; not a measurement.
{"formula": "Cs2YMg3F12", "space_group": "R-3m", "property": "Bader charges", "method": {"name": "r²SCAN, with Bader's analysis of the density", "program": "our DFT code", "known_error": "In our tests on over 100 crystals, our DFT code's and VASP's mean charges of an element differed by 0.01 e in the median, and by about 0.3 e at most, in perchlorates, where our DFT code's match a calculation with all the electrons."}, "notes": ["Sites are numbered by element in the order of the structure's list, and are given only where an element's atoms differ by 0.05 e or more.", "A Bader charge is not an oxidation state: in a salt it's usually smaller, and in an alloy it also counts how the atoms share the space.", "Our own script averages the atoms' charges, and gives any maximum of the density on a bond between two like atoms of a non-metal or metalloid to those atoms.", "Electrons between the atoms, as in an electride, count as an atom's unless the density has a maximum there.", "The remaining notes are on the crystal's structure and ground state.", "r²SCAN can give a metal moments that are too large, or that the real one lacks, and can choose the wrong order."], "caution": "The crystal's structure or ground state is in some doubt; see the notes after the results.", "structure": {"cell": {"a": 7.438, "c": 18.691}, "sites": [["Cs", "6c", 0, 0, 0.3839], ["Y", "3a", 0, 0, 0], ["Mg", "9d", 0.5, 0, 0.5], ["F", "18h", 0.1267, 0.8733, 0.18], ["F", "18h", 0.1426, 0.8574, 0.9383]], "relaxed_in": "r²SCAN", "starting_structure": "a calculated one from the Alexandria database"}, "values": {"mean_charges_e": {"Cs": 0.95, "Y": 2.39, "Mg": 1.79, "F": -0.81}, "charges_of_unlike_sites_e": {"F1": -0.77, "F2": -0.84}, "mean_basin_volumes_Å3": {"Cs": 39.4, "Y": 12.2, "Mg": 4.3, "F": 16.2}}, "ground_state": {"method": "r²SCAN", "program": "our DFT code", "energy_above_hull_meV_per_atom": 51, "magnetic_order": "ferromagnetic", "kind_of_order_is_decided_in_this_method": false}, "notes_on_the_results": {"notes": ["The remaining notes are on the crystal's structure and ground state.", "The magnetic order is undecided, since a rougher run with opposed spins, which are slight within the atomic spheres, ended near or below parallel spins and wasn't followed up.", "The ground state's Fermi level lies about 0.1 eV below a gap of about 7.6 eV, with 1 hole between them for every 18 atoms. The crystal's carriers and moments are those of holes in its anions' p bands. A functional without exact exchange spreads such holes too far, and so can a hybrid on the same symmetric structure. A real crystal would probably trap them, on single anions or in bonds between two, and not be a magnetic metal."]}, "run_times": {"this_property": ["Our DFT code, r²SCAN single point with Bader charges (18 atoms, 432 k-points, spin-polarised): 63 s on 16 vCPUs (Intel Xeon)."]}}